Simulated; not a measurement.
{"formula": "Mg4P6N12S", "space_group": "I-43m", "property": "point defect", "of": {"defect": "Tb on Mg's site"}, "method": {"name": "r²SCAN supercell at one k-point, searched from several starting structures in PBEsol, corrected for its size, and set against HSE06's band edges, with the 4f electrons of Tb held in the core, as many as Tb³⁺ has", "program": "VASP 6.6.1, with our DFT code for the band edges and the permittivity, and pydefect 0.10.1 for the correction", "known_error": "This sort of defect wasn't checked systematically, but donors' levels deeper than 0.1 eV were 0.4 eV from measured ones on average, and anion vacancies' 0.6 eV; any level at which the 4f shell of Tb gains or loses an electron is missing, and so is any charge that needs one; formation energies were 0.5 eV off for Schottky and Frenkel pairs, nearly all in halides, and a like calculation of neutral oxygen vacancies was 0.8 eV off."}, "notes": ["The 4f electrons of Tb are held in the core, so any band edge, level or trapping that they would bring is left out.", "The remaining notes are on the crystal's structure and ground state.", "The gap in r²SCAN is typically 20 to 30% too narrow, by our tests."], "caution": "Some of these results are doubtful; see the notes after them.", "values": {"host_band_gap_eV": 6.35, "stable_charges": null, "transition_levels": [{"charges": "+1/0", "above_valence_band_eV": 5.27, "below_conduction_band_eV": 1.09}, {"charges": "0/-1", "above_valence_band_eV": null, "below_conduction_band_eV": null}, {"charges": "-1/-3", "above_valence_band_eV": null, "below_conduction_band_eV": null}], "formation_energy_with_fermi_level_at_valence_band_top_eV": {"+1": -2.07, "0": 3.2, "-1": null, "-2": 14.73, "-3": 19.51}, "formation_energy_with_fermi_level_in_mid_gap_eV": 1.11, "growth_for_these_energies": {"favours_the_defect": "most", "chemical_potentials_from_elements_at_0_K_eV": {"Tb": -4.34, "Mg": -2.5}, "in_equilibrium_with": ["N₂ gas at 1000 K and 1 bar", "elemental P", "solid Tb₂S₃ from the Materials Project", "solid Tb₂P₃N₇ (structure by analogy)"]}, "unpaired_electrons_outside_4f_shells": {"+1": 0, "0": 1, "-1": 0, "-3": 0}, "capture_of_a_carrier": {"charge_before": 0, "captures": "hole", "zero_phonon_line_eV": 5.27, "relaxation_energy_eV": 1.06, "mean_phonon_energy_meV": 53, "huang_rhys_factor": 20.1, "classical_barrier_to_nonradiative_capture_eV": 4.18, "emission_peak_if_radiative_eV": 4.21, "emission_width_at_300_K_eV": 0.63}}, "structure": {"cell": {"a": 8.285}, "sites": [["Mg", "8c", 0.1713, 0.1713, 0.1713], ["P", "12d", 0.25, 0.5, 0], ["N", "24g", 0.1428, 0.1428, 0.4173], ["S", "2a", 0, 0, 0]], "relaxed_in": "r²SCAN", "starting_structure": "a measured one from the Crystallography Open Database"}, "ground_state": {"method": "r²SCAN", "program": "our DFT code", "energy_above_hull_meV_per_atom": 0, "magnetic_order": "none"}, "notes_on_the_results": {"notes": ["Charges from +1 to −3 were calculated, in a supercell of 92 atoms whose images lie 11.7 Å apart. There, at one mean-value k-point, away from Γ, VASP relaxed 23 defect structures with PBEsol, and then, with r²SCAN, the best at each charge that the defect held. A relaxation stops, often at its first step in the second functional, once it is predicted to gain under 4 meV more in the first or 8 meV in the second, and that gain is counted. One that runs out of steps may have up to 50 meV left. The size correction (after Kumagai and Oba) uses a static permittivity of 7.4.", "Aligned by the mean electrostatic potential, HSE06's valence-band top lies 0.66 eV below r²SCAN's, and its conduction-band bottom 0.17 eV above r²SCAN's, whose gap is 5.52 eV with the supercell's settings. Unless it is said below, a deep level stays put while those edges move, so its depth changes by that edge's shift.", "At a charge of +1, it has 3 N at 2.23 Å and 1 S at 2.63 Å, where Mg had 3 N at 2.07 Å and 1 S at 2.46 Å. At a charge of 0, with one unpaired electron and 73% of the atoms' spin on one Tb, it has 3 N at 2.31 to 2.34 Å and 1 S at 2.62 Å, where Mg had 3 N at 2.07 Å and 1 S at 2.46 Å, and lies 0.4 Å off the site. At a charge of −3, it has 3 N at 2.34 Å, 2 P at 2.49 to 2.75 Å and 1 S at 2.81 Å, where Mg had 3 N at 2.07 Å and 1 S at 2.46 Å, and lies 0.5 Å off the site, and one N atom has moved 1.9 Å off its site.", "At a charge of −1 it or the atoms near it can rearrange, but the best such structure that was found misses being stable by 0.10 eV where it comes nearest: it has 4 N at 2.14 to 2.72 Å and 1 S at 2.73 Å, where Mg had 3 N at 2.07 Å and 1 S at 2.46 Å, and lies 0.4 Å off the site, and one N atom has moved 1.1 Å off its site.", "At a charge of 0 the defect can capture a hole from the valence-band top, which frees 5.27 eV. The atoms then move, by 3.8 amu^½ Å in mass-weighted distance, and give 1.06 eV to phonons, so the emission peaks at 4.21 eV. Of that relaxation, 0.25 eV is the correction for the cell's size, mostly for the ions' polarisation beyond it. The motion and its forces are only those within the cell. By the forces that set off that motion, the phonons' mean energy is 53 meV, and so the Huang–Rhys factor is 20. That makes the band 0.56 eV wide at half its height in the cold, and 0.63 eV at 300 K. The two states' parabolas cross 4.2 eV up, which is the classical barrier to capture without light. Any error in HSE06's gap passes into these energies. Stiff modes rule the phonons' mean energy, so the Huang–Rhys factor is a lower bound. This isn't the light of a transition within Tb's own d or f shells, which wasn't calculated. The hole is taken from its band's edge, though by this method it first traps itself in this crystal, by 0.41 eV, which would lower the zero-phonon line by as much. In our tests in GaN, this method's emission peaks were 0.15 to 0.9 eV too low.", "The closed shell at a charge of −1 came out unstable beside a stable open one, from whose structure it wasn't started. So a lower form or spin of it may have been missed, and its energy and levels aren't settled.", "These numbers aren't settled, and are only for information. The charges that came out stable are +1, 0 and −3. With the Fermi level at the valence-band top, the formation energy came out at 8.74 eV at a charge of −1. Counted from the valence-band top, the runs put the level (0/−3) at 5.44 eV.", "N₂ is taken as no richer than at 1000 K and 1 bar, and all else is at 0 K. With the Fermi level less than 2.07 eV above the valence-band top its energy is below zero, so it would form until it had pushed the Fermi level back.", "Only the nearest neighbours are listed, so longer bonds may be left out. HSE06 often makes so wide a gap too narrow, by a few tenths of an eV or, in the widest, by over 2 eV, so levels may lie further from one edge or both than is given, and one just inside the true gap may be missed. The edges' error also passes into the formation energies of charged states, and of those with a shallow or localised carrier."]}, "run_times": {"this_property": ["Our DFT code, r²SCAN single point (23 atoms, 32 k-points): 11 s on 4 vCPUs (AMD EPYC).", "Our DFT code, HSE06 single point with band energies (23 atoms, 3×3×3 k-mesh, bands at 2 k-points): 33 s on 16 vCPUs (AMD EPYC).", "Our DFT code, r²SCAN single point with band energies (23 atoms, 4×4×4 k-mesh, bands at 4 k-points): 13 s on 4 vCPUs (AMD EPYC).", "Our DFT code, r²SCAN DFPT Γ-point phonons, permittivity and Born charges with their ground state (23 atoms, 32 k-points, further k-points of its own for the field's response): 92 s on 16 vCPUs (Intel Xeon).", "pydefect, finite-size charge corrections, 26 runs: 2 to 3 s each on 4 vCPUs, summing to 58 s.", "Its runs, timed or not, include those on the perfect crystal, and any on an element, but not those behind its hull of competing phases."]}}